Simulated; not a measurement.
{"formula": "ZnCr2Se2S2", "space_group": "F-43m", "property": "lattice thermal conductivity", "of": {"temperature_K": 300}, "method": {"name": "the phonons' Boltzmann equation with three-phonon, four-phonon and isotope scattering but none by spins, and wave-like tunnelling between branches, on forces from r²SCAN", "program": "The DFT code, phono3py 4.13 and FourPhonon 1.3, with our own scripts for the force constants", "known_error": "In our test of r²SCAN near 300 K on 44 crystals that are bonded in three dimensions, it lay typically 13% above single crystals' measured values and 50% above polycrystals', and one in ten was off by a factor of 2. None of those was a metal or a magnet, or held hydrogen."}, "notes": ["Se and S are ordered here on sites with like surroundings, over which a real sample may mix them at random. The conductivity is the ordered model's. Scattering by disorder is left out, so the disordered alloy's may be several times lower, above all where it mixes unlike masses.", "The conductivity is a mean over directions, for the perfect lattice as it is at 0 K, whether or not that survives to this temperature.", "The force constants were fitted to the forces in 28 randomly displaced supercells, with Born charges found by perturbation theory with PBEsol+U, on the crystal as relaxed in that, with a U of 2.8 eV on Cr.", "The strongest bonds set the cubic forces' share, which says little of a loosely held atom.", "The carriers' medians are weighted by the heat that each mode carries, and that of the free path needn't be the product of the other two. These medians follow whichever modes still carry the heat, so more scattering can raise them.", "Branches are counted from the lowest at each wavevector.", "The phonons' mesh has 729 wavevectors, and a listed mode's share of the heat is that of all its equivalent wavevectors together. The modes nearest Γ also stand for the longer waves that the mesh misses, so their shares, and those of the lowest frequencies, depend on the mesh.", "Tunnelling between branches is in the conductivity, and is left out of the shares of the heat and of the medians.", "An element's sites are numbered in the order in which the structure lists them.", "The heat capacity and the diffusivity too are the vibrations' alone.", "Wavevectors q are in the reciprocal axes of the conventional cell.", "The remaining notes are on the crystal's structure and ground state.", "r²SCAN can choose the wrong magnetic order, or give one to a crystal that really has none."], "caution": "The crystal's structure or ground state is in some doubt; see the notes after the results.", "structure": {"cell": {"a": 10.255}, "sites": [["Zn", "4a", 0, 0, 0], ["Zn", "4c", 0.25, 0.25, 0.25], ["Cr", "16e", 0.6199, 0.6199, 0.6199], ["Se", "16e", 0.8652, 0.8652, 0.8652], ["S", "16e", 0.3839, 0.3839, 0.3839]], "relaxed_in": "r²SCAN", "starting_structure": "a calculated one from the Materials Project"}, "values": {"conductivity_W_per_m_K": 13, "isotopically_pure_conductivity_W_per_m_K": 14, "conductivity_in_100_nm_grains_W_per_m_K": 5.0, "frequency_below_which_heat_is_carried_in_100_nm_grains_cm-1": {"50%": 65, "90%": 136}, "percent_of_heat_by_the_lowest_three_branches_in_100_nm_grains": 78, "lattice_thermal_diffusivity_mm2_per_s": 6.9, "isochoric_heat_capacity_MJ_per_m3_K": 1.95, "heat_carriers": {"median_free_path_nm": 230, "median_speed_km_per_s": 2.8, "median_lifetime_ps": 60, "percent_of_heat_capacity_that_carries_half_the_heat": 0.47}, "frequency_below_which_heat_is_carried_cm-1": {"50%": 44, "90%": 91}, "percent_of_heat_by_frequency_cm-1": {"0 to 20": 12, "20 to 40": 36, "40 to 60": 18, "60 to 80": 18, "80 to 100": 9, "100 to 120": 2, "120 to 140": 2, "over 140": 4}, "percent_of_heat_by_branch": {"1": 29, "2": 36, "3": 26, "4": 1, "5": 1, "6": 0, "7 to 42": 6}, "modes_that_carry_the_most_heat": [{"branch": 3, "at": "q = (1/9, 1/9, 1/9)", "equivalent_wavevectors": 8, "frequency_cm-1": 35, "speed_km_per_s": 5.5, "lifetime_ps": 110, "percent_of_heat": 7.7}, {"branch": 1, "at": "q = (1/9, 1/9, 1/9)", "equivalent_wavevectors": 8, "frequency_cm-1": 17, "speed_km_per_s": 2.7, "lifetime_ps": 360, "percent_of_heat": 6.1}, {"branch": 2, "at": "q = (1/9, 1/9, 1/9)", "equivalent_wavevectors": 8, "frequency_cm-1": 17, "speed_km_per_s": 2.7, "lifetime_ps": 360, "percent_of_heat": 6.1}, {"branch": 2, "at": "q = (1/3, 1/9, 1/9)", "equivalent_wavevectors": 24, "frequency_cm-1": 35, "speed_km_per_s": 2.8, "lifetime_ps": 130, "percent_of_heat": 4.7}, {"branch": 2, "at": "q = (2/9, 2/9, 0)", "equivalent_wavevectors": 12, "frequency_cm-1": 32, "speed_km_per_s": 3.0, "lifetime_ps": 180, "percent_of_heat": 4.4}, {"branch": 1, "at": "q = (2/9, 0, 0)", "equivalent_wavevectors": 6, "frequency_cm-1": 23, "speed_km_per_s": 3.0, "lifetime_ps": 280, "percent_of_heat": 4.2}, {"branch": 2, "at": "q = (2/9, 0, 0)", "equivalent_wavevectors": 6, "frequency_cm-1": 23, "speed_km_per_s": 3.0, "lifetime_ps": 280, "percent_of_heat": 4.2}, {"branch": 1, "at": "q = (1/3, 1/9, 1/9)", "equivalent_wavevectors": 24, "frequency_cm-1": 35, "speed_km_per_s": 3.0, "lifetime_ps": 93, "percent_of_heat": 4.0}], "heat_capacity_weighted_anharmonic_linewidth_percent_of_frequency": 0.72, "cubic_forces_at_classical_thermal_displacements_percent_of_harmonic": 17, "four_phonon_percent_of_heat_carrying_phonons_scattering": 5, "tunnelling_percent_of_conductivity": 1}, "ground_state": {"method": "r²SCAN", "program": "dft", "energy_above_hull_meV_per_atom": 11, "magnetic_order": "antiferromagnetic"}, "notes_on_the_results": {"notes": ["The forces are those of the antiferromagnetic state that was calculated, at 0 K. Its spins then have less symmetry than the crystal, so the fit averages the force constants over their domains, and misses the harmonic forces by 4.3%. Heat that the spins carry is left out, and so is their scattering of phonons. That scattering would lower the lattice's part, above all where the spins are disordered. In our test at 300 K, MnF₂, MnO and MnTe, and NiO and Fe₂O₃ with a U, came out at 0.7 to 1.4 times their measured conductivities, but Cr₂O₃ at 3.4 times.", "The conductivity would be 6% higher without four-phonon scattering, and 1% lower in the relaxation-time approximation.", "Our own correction for the longest sound waves, which phono3py's mesh samples poorly, gives 16% of the conductivity.", "The grains' walls are taken to scatter every phonon. The conductivity in grains includes 0.17 W/(m K) of tunnelling, which was calculated again with the walls' scattering added to the modes' widths.", "By the fitted force constants, the lowest optical mode at Γ is 105 cm⁻¹, with 40% of its kinetic energy on Zn (28% on Zn1 and 12% on Zn2), 34% on Se and 19% on Cr; and the lowest mode of the waves that double the cell, at L, is 63 cm⁻¹, moving the atoms mostly across the wavevector, with 49% of its kinetic energy on Se, 27% on Cr, 13% on S and 12% on Zn. A mode can be low because its atoms are heavy, so these shares needn't show which atom is held most loosely.", "A separate calculation of its harmonic spectrum, by frozen waves, found no imaginary mode at its own wavevectors.", "The remaining notes are on the crystal's structure and ground state.", "In its magnetic order, a distortion strains the crystal by up to 0.3% and shifts atoms by up to 0.01 Å, which is averaged out in the structure that is given.", "Without a U, the gap in r²SCAN of a compound with moments on an open d shell can be several times too narrow."]}, "run_times": {"this_property": ["Drawing of randomly displaced supercells: 1 s on 4 vCPUs (AMD EPYC).", "r²SCAN single point, 32 runs (spin-polarised): from 34 s (84 atoms, 4 k-points) to 4.1 min (140 atoms, 12 k-points) on 16 vCPUs, summing to 48 min.", "PBEsol+U single point, 2 runs (28 atoms, spin-polarised): 34 s (36 k-points) and 50 s (72 k-points) on 4 vCPUs (AMD EPYC).", "PBEsol+U single point (28 atoms, 128 k-points, spin-polarised): 26 s on 16 vCPUs (AMD EPYC).", "PBEsol+U relaxation (28 atoms, 36 k-points, spin-polarised, 5 steps): 25 s on 16 vCPUs (AMD EPYC).", "PBEsol+U single point with band energies, 3 runs (28 atoms, 72 k-points, spin-polarised): from 22 s (bands at 10 k-points) to 47 s (bands at 45 k-points) on 16 vCPUs (AMD EPYC), summing to 99 s.", "PBEsol+U DFPT permittivity and Born charges with their ground state (28 atoms, 75 k-points, further k-points of its own for the field's response, spin-polarised): 66 s on 16 vCPUs (AMD EPYC).", "phono3py and FourPhonon, phonon Boltzmann transport with three-phonon scattering and randomly sampled four-phonon processes, after a fit of force constants to given forces (14 atoms, 729 three-phonon q-points): 95 s on 16 vCPUs (AMD EPYC).", "Together these used 14 vCPU-hours."]}}